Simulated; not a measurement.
{"formula": "Ba2Mg5Zn5", "space_group": "Pmmm", "property": "phonon-limited electrical resistivity", "method": {"name": "Harmonic phonons and their coupling to the electrons by linear response in r²SCAN, without spin–orbit coupling, and then the Boltzmann equation, whose result our own script scales to the converged plasma energy", "program": "dft", "known_error": "In our tests it gave 0.35 to 1.6 times the measured resistivities of 37 compounds, and typically 0.85 times."}, "notes": ["The mesh of phonons stands for a supercell 12 Å wide. The electrons' smearing of 0.4 eV, with which the phonons were calculated, can hide a weak charge-density wave. For the sums over the Fermi surface, the phonons and their coupling were interpolated onto a much denser mesh.", "The resistivity that is given without an axis is the inverse of the conductivity's mean over directions, the mean free path is a mean too, and the plasma energy a root mean square.", "In our tests on 20 superconductors, λ in r²SCAN was typically 1.5 times the value inferred from experiment."], "caution": "Some of these results are doubtful; see the notes after them.", "values": {"resistivity_300K_microohm_cm": 27, "resistivity_by_axis_300K_microohm_cm": {"a": 17, "b": 40, "c": 38}, "resistivity_rise_300K_percent_per_K": 0.35, "resistivity_77K_microohm_cm": 5.1, "resistivity_of_8nm_wire_along_best_of_three_axes_300K_microohm_cm": 23, "current_weighted_mean_free_path_300K_nm": 6.1, "drude_lifetime_300K_fs": 8.8, "electronic_thermal_conductivity_by_wiedemann_franz_300K_W_per_m_K": 27, "plasma_energy_eV": 4.5, "plasma_energy_by_axis_eV": {"a": 5.8, "b": 3.7, "c": 3.8}, "root_mean_square_fermi_speed_1e6_m_per_s": 0.6, "states_of_both_spins_at_fermi_level_per_eV_per_atom": 0.53, "electron_phonon_coupling_lambda": 0.48, "transport_electron_phonon_coupling": 0.47, "phonon_energy_below_which_half_of_the_transport_coupling_lies_meV": 10, "phonon_energy_below_which_half_of_the_resistivity_at_77K_lies_meV": 9.2}, "structure": {"cell": {"a": 4.47, "b": 6.329, "c": 10.214}, "sites": [["Ba", "1a", 0, 0, 0], ["Ba", "1g", 0, 0.5, 0.5], ["Mg", "1d", 0.5, 0, 0.5], ["Mg", "4v", 0.5, 0.2557, 0.2403], ["Zn", "1f", 0.5, 0.5, 0], ["Zn", "2q", 0, 0, 0.3349], ["Zn", "2r", 0, 0.5, 0.1383]], "relaxed_in": "r²SCAN", "starting_structure": "a calculated one from the Alexandria database"}, "ground_state": {"method": "r²SCAN", "program": "dft", "energy_above_hull_meV_per_atom": 24, "magnetic_order": "none"}, "notes_on_the_results": {"notes": ["In μΩ cm, the resistivity is 1207 times the transport coupling, λ_tr, over the square of the plasma energy in eV, times 0.97 for how fully 300 K excites the phonons, and times 1.00 for the rest: the current favours the states that scatter least, and the bands change within kT of the Fermi level. The rise with temperature and the value at 77 K are by Ziman's formula, which at 77 K lay 10 to 80% above the full Boltzmann equation in our tests.", "The wire is a square one along a, the best of three directions at right angles, whose walls scatter every electron diffusely. Wires in other directions may differ: in our two tests on cubic metals, they gave up to 7% more in NiAl, and about twice as much in ReO₃.", "The mean free path isn't scaled to the converged plasma energy, and its convergence with the mesh for the Fermi surface wasn't checked. With an eighth of the points on the mesh for the Fermi surface, the resistivity comes out within 1%, and the wire's differs by under 1%. The full mesh's density of states is within 3% of the converged one. The phonons' own mesh wasn't refined. At q = (0, 0, 0.5), q = (0, 0.5, 0), q = (0.5, 0, 0), q = (0.5, 0, 0.5), q = (0.5, 0.5, 0) and q = (0.5, 0.5, 0.5) in the reciprocal axes of the cell that is given, where a distortion would double the primitive cell, the phonons are merely interpolated, so an instability there could be missed."]}, "run_times": {"this_property": ["r²SCAN single point (12 atoms, 36 k-points): 12 s on 4 vCPUs (Intel Xeon).", "r²SCAN single point (12 atoms, 324 k-points): 12 s on 16 vCPUs (Intel Xeon).", "r²SCAN relaxation (12 atoms, 126 k-points, 4 steps): 5 s on 16 vCPUs (AMD EPYC).", "r²SCAN DFPT electron–phonon coupling with its ground state, Boltzmann resistivity and Eliashberg equations (12 atoms, 162 k-points, 6-point q-mesh, 3,072-point fine k- and q-mesh): 47 min on 60 vCPUs (Intel Xeon).", "Together these used 47 vCPU-hours."]}}